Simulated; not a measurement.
{"material": "HfO2 with Er on 6.25% of the cation sites and compensating vacancies on 1.56% of the O sites, as a (001) film at +2% biaxial strain", "series": ["HfO2 with 2 X on cation sites and 1 anion vacancy, in a cell of 32 formula units, as a (001) film at +2% strain: the element X changes", "Fluorite oxides with 2 Er on cation sites and 1 anion vacancy, in a cell of 32 formula units, as a (001) film at +2% strain: the host changes", "HfO2 with 2 Er on cation sites and 1 anion vacancy, in a cell of 32 formula units, as a (001) film: the strain changes"], "method": "Plane-wave PAW DFT in our DFT code, with static nuclei, in a neutral periodic cell of 32 formula units, Hf30Er2O63. Structures were searched with the learned potential PET-MAD, which also proposed the steps, and relaxed on r²SCAN+rVV10's forces at the k-point (¼, ¼, ¼). Values in r²SCAN, PBEsol and LDA are each relaxed again in that functional, on its own lattice, and HSE06's are single points on the r²SCAN+rVV10 structures. Energies, gaps and charges are taken on four k-points that include Γ, after a search for lower electronic states, which also tries spin in the main method, and in the others if the gap is narrow. A gap is between the last filled and the first empty level there, a defect's included. The smooth cutoff is centred at 570 eV, or 510 eV in HSE06. The film is a bulk cell with no surfaces, whose plane is held at this strain from the same composition's stress-free polar phase (positive is tensile). It can stretch and shear out of that plane. The polar phase's long axis is a, its polar and spacer layers alternate along b, and its polar axis is c. Space groups are those of the pure oxides. Each phase was tested for a plateau by relaxing its atoms further, towards 0.001 eV/Å, and then its cell if they moved, and any fall of over 0.5 meV per formula unit was kept. The cations are in one fixed quasi-random arrangement. The 4f shell of Er is held in the core. Coordinations are Hoppe's effective ones, with their weighted bond lengths. PET-MAD tried each compensating vacancy or guest anion on each site in turn, separately in each stress-free phase. The search for the tetragonal phase leans against forms in which Hf and Zr lose their eighth bond, and of two searches for a sevenfold phase, one that keeps it whole is preferred to one that half collapses. Each rival phase is clamped to the same plane, in the lowest of the orientations that fit it best. The polar phase has the film's named orientation, and is listed again in its own lowest one, which is the fair match for its rivals. Lattices are in the first one's axes. The orientations that are tried follow the pure phase's shape and symmetry, so with dopants or vacancies an untried one can lie lower. The other methods keep the main one's orientations, which needn't be their lowest, as the functionals differ in how far they favour a denser one. A phase that wasn't found may last in an orientation that fits less well. Two cells' levels are lined up by the mean electrostatic potential at their O atoms. There is no vibrational, surface or interface energy.", "known_errors": ["The checks against measurements give mean differences, for r²SCAN+rVV10 unless another method is named. Our marks were set beforehand. A value's is in brackets, and changes between compositions or stresses have to be within 50% of their size, with 80% going the right way.", "The polar phase's lattice constants, against measured ones of HfO2 with Ce, Y or Zr and of ZrO2: 0.6% off on 16 values (mark 1%). This met our marks.", "The HSE06 gap, against a film of Hf0.5Zr0.5O2: 6% too high on 1 value (mark 10%). This met our marks.", "The tetragonal phase's energy over the monoclinic's at 0 K, against the heats of that change in hot HfO2 and ZrO2: 28% too high on 2 values (mark 30%); the change is 98% off. This missed our marks.", "Whether the dopants with which one lab found a high remanent polarisation (Y, La, Sr, Ba, Nd, Sm and Er) favour polar over monoclinic HfO2, at 6.25%, more than those with a low one (Al, Ga, In, Mg, Co and Ni): 42 of 42 pairs go the right way. This met our marks. The order within either group wasn't tested.", "Which way HfO2's phases move with more Y, Sr, Ba, Mg or Ce, against experiment: 5 of 6 go the right way. This met our marks. The wrong one is Mg's.", "Other dopants weren't checked, nor the effects of vacancies or strain.", "VASP's r²SCAN+rVV10 differs by 6% on 23 energies (of 36 meV per formula unit on average).", "In undoped crystals, on 33 energies (of 47 meV per formula unit on average), the differences from the RPA are 6% for r²SCAN+rVV10, 33% for r²SCAN, 13% for PBEsol, 35% for LDA and 50% for HSE06.", "A doped cell's stress-free phases are searched twice, the second time harder. So a lower form may remain.", "Another quasi-random arrangement of the dopants changed 84 energies between phases by 24% on average, and 28 meV per formula unit at most."], "energy_over_the_polar_phase_meV_per_formula_unit": {"monoclinic (P2₁/c)": {"r²SCAN+rVV10": -67.8, "r²SCAN": -85.6, "PBEsol": -83.2, "LDA": -72.6, "HSE06": -86.0, "methods_agree_on_the_sign": "yes"}, "antipolar orthorhombic (Pbca)": {"r²SCAN+rVV10": -24.7, "r²SCAN": -19.2, "PBEsol": -19.8, "LDA": -21.7, "HSE06": -13.2, "methods_agree_on_the_sign": "yes"}, "best-oriented polar": {"r²SCAN+rVV10": -15.7, "r²SCAN": -15.6, "PBEsol": -14.4, "LDA": -14.4, "HSE06": -11.9, "methods_agree_on_the_sign": "yes"}}, "lowest_of_these": {"r²SCAN+rVV10": "monoclinic", "r²SCAN": "monoclinic", "PBEsol": "monoclinic", "LDA": "monoclinic", "HSE06": "monoclinic"}, "changes": {"from": "HfO2 with Er on 6.25% of the cation sites and compensating vacancies on 1.56% of the O sites, as a (001) film at 0% biaxial strain", "the monoclinic (P2₁/c) phase's energy over that of the polar phase in the film's named orientation, in meV per formula unit": {"r²SCAN+rVV10": -41.7, "r²SCAN": -44.0, "PBEsol": -40.9, "LDA": -41.2, "HSE06": -39.3, "methods_agree_on_the_sign": "yes"}, "the antipolar orthorhombic (Pbca) phase's energy over that of the polar phase in the film's named orientation, in meV per formula unit": {"r²SCAN+rVV10": -9.2, "r²SCAN": -6.6, "PBEsol": -8.7, "LDA": -10.9, "HSE06": -2.3, "methods_agree_on_the_sign": "yes"}, "the best-oriented polar phase's energy over that of the polar phase in the film's named orientation, in meV per formula unit": {"r²SCAN+rVV10": -15.7, "r²SCAN": -15.6, "PBEsol": -14.4, "LDA": -14.4, "HSE06": -11.9, "methods_agree_on_the_sign": "yes"}, "the polar phase's gap, in eV": {"r²SCAN+rVV10": 0.0, "r²SCAN": 0.02, "PBEsol": 0.02, "LDA": 0.0, "HSE06": 0.01, "methods_agree_on_the_sign": "too close to tell"}, "the polar phase's last filled and first empty levels, in eV": {"HSE06": [-0.04, -0.03]}}, "phases": {"polar orthorhombic (Pca2₁)": {"search": "PET-MAD relaxed 17 starts, of which 17 kept this phase, and r²SCAN+rVV10 refined 1.", "r²SCAN+rVV10": {"a_b_c_A": [5.349, 5.132, 5.013], "angles_deg": [89.7, 90.0, 90.0], "volume_per_cation_site_A3": 34.4, "by_element": {"Er": {"coordination": 6.3, "bond_A": 2.263, "bader_charge_e": 2.21}, "Hf": {"coordination": 6.5, "bond_A": 2.14, "bader_charge_e": 2.73}, "O": {"coordination": 3.3, "bond_A": 2.145, "bader_charge_e": -1.37}}, "mean_anion_shifts_from_fluorite_A": {"tetragonal_along_a": 0.366, "polar_along_c": 0.253, "antipolar_along_c": 0.261}, "mean_stress_in_the_plane_GPa": 8.4, "rms_shift_from_the_pure_phase_A": 0.1}, "r²SCAN": {"a_b_c_A": [5.365, 5.145, 5.032], "angles_deg": [89.7, 90.0, 90.0]}, "PBEsol": {"a_b_c_A": [5.345, 5.132, 5.009], "angles_deg": [89.7, 90.0, 90.0]}, "LDA": {"a_b_c_A": [5.297, 5.091, 4.959], "angles_deg": [89.7, 90.0, 90.0]}, "gap_eV": {"r²SCAN+rVV10": 3.81, "r²SCAN": 3.92, "PBEsol": 3.43, "LDA": 3.37, "HSE06": 4.94}, "lowest_sites_found": [{"what": "anion vacancy", "bonded_sites": ["Er", "Hf", "Hf"], "nearest_dopant_A": 2.1}]}, "monoclinic (P2₁/c)": {"search": "PET-MAD relaxed 18 starts, of which 18 kept this phase, and r²SCAN+rVV10 refined 2.", "r²SCAN+rVV10": {"a_b_c_A": [5.349, 5.132, 5.143], "angles_deg": [90.2, 99.6, 90.0], "volume_per_cation_site_A3": 34.81, "by_element": {"Er": {"coordination": 6.7, "bond_A": 2.256, "bader_charge_e": 2.21}, "Hf": {"coordination": 6.6, "bond_A": 2.121, "bader_charge_e": 2.72}, "O": {"coordination": 3.4, "bond_A": 2.128, "bader_charge_e": -1.36}}, "mean_stress_in_the_plane_GPa": -0.1}, "r²SCAN": {"a_b_c_A": [5.365, 5.145, 5.156], "angles_deg": [90.2, 99.6, 90.0]}, "PBEsol": {"a_b_c_A": [5.345, 5.132, 5.143], "angles_deg": [90.2, 99.8, 90.0]}, "LDA": {"a_b_c_A": [5.297, 5.091, 5.099], "angles_deg": [90.2, 99.9, 90.0]}, "gap_eV": {"r²SCAN+rVV10": 4.19, "r²SCAN": 4.28, "PBEsol": 3.75, "LDA": 3.67, "HSE06": 5.32}, "last_filled_and_first_empty_levels'_shifts_from_the_polar_phase_eV": {"HSE06": [0.12, 0.49]}, "lowest_sites_found": [{"what": "anion vacancy", "bonded_sites": ["Hf", "Hf", "Hf"], "nearest_dopant_A": 3.6}]}, "antipolar orthorhombic (Pbca)": {"search": "PET-MAD relaxed 18 starts, of which 18 kept this phase, and r²SCAN+rVV10 refined 2.", "r²SCAN+rVV10": {"a_b_c_A": [5.349, 5.132, 4.946], "angles_deg": [89.7, 90.1, 90.0], "volume_per_cation_site_A3": 33.95, "by_element": {"Er": {"coordination": 6.9, "bond_A": 2.293, "bader_charge_e": 2.22}, "Hf": {"coordination": 6.6, "bond_A": 2.14, "bader_charge_e": 2.73}, "O": {"coordination": 3.4, "bond_A": 2.144, "bader_charge_e": -1.37}}, "mean_stress_in_the_plane_GPa": 7.1}, "r²SCAN": {"a_b_c_A": [5.365, 5.145, 4.962], "angles_deg": [89.7, 90.1, 90.0]}, "PBEsol": {"a_b_c_A": [5.345, 5.132, 4.945], "angles_deg": [89.7, 90.1, 90.0]}, "LDA": {"a_b_c_A": [5.297, 5.091, 4.9], "angles_deg": [89.7, 90.1, 90.0]}, "gap_eV": {"r²SCAN+rVV10": 4.34, "r²SCAN": 4.41, "PBEsol": 3.84, "LDA": 3.78, "HSE06": 5.44}, "last_filled_and_first_empty_levels'_shifts_from_the_polar_phase_eV": {"HSE06": [-0.07, 0.43]}, "lowest_sites_found": [{"what": "anion vacancy", "bonded_sites": ["Hf", "Hf", "Hf", "Hf"], "nearest_dopant_A": 4.2}]}, "tetragonal (P4₂/nmc)": {"search": "PET-MAD relaxed 25 starts, of which 25 kept this phase, and r²SCAN+rVV10 refined 1.", "not_found": "In r²SCAN+rVV10 it distorted past our own limits for counting it as that phase. It ended 0.42 Å rms from the pure tetragonal phase, with 8 atoms over 0.7 Å from its sites, and 27% of the way to the antipolar phase. That end lies at -14.0 meV per formula unit from the polar phase."}, "non-polar orthorhombic (Pbcn)": {"search": "PET-MAD relaxed 2 starts, of which 0 kept this phase, and r²SCAN+rVV10 refined 1.", "not_found": "In r²SCAN+rVV10 it relaxed to a structure nearer to the polar phase. It ended 0.10 Å rms from the pure polar phase, with 0 atoms over 0.7 Å from its sites, and 7% of the way to another variant of it. That end lies at -11.8 meV per formula unit from the polar phase."}, "best-oriented polar": {"search": "PET-MAD relaxed 18 starts, of which 18 kept this phase, and r²SCAN+rVV10 refined 2.", "r²SCAN+rVV10": {"a_b_c_A": [5.349, 5.132, 4.976], "angles_deg": [89.7, 90.1, 90.0], "volume_per_cation_site_A3": 34.15, "by_element": {"Er": {"coordination": 6.3, "bond_A": 2.258, "bader_charge_e": 2.21}, "Hf": {"coordination": 6.6, "bond_A": 2.136, "bader_charge_e": 2.73}, "O": {"coordination": 3.3, "bond_A": 2.14, "bader_charge_e": -1.37}}, "mean_stress_in_the_plane_GPa": 5.9}, "r²SCAN": {"a_b_c_A": [5.365, 5.145, 4.993], "angles_deg": [89.7, 90.1, 90.0]}, "PBEsol": {"a_b_c_A": [5.345, 5.132, 4.974], "angles_deg": [89.7, 90.2, 90.0]}, "LDA": {"a_b_c_A": [5.297, 5.091, 4.928], "angles_deg": [89.7, 90.2, 90.0]}, "gap_eV": {"r²SCAN+rVV10": 3.86, "r²SCAN": 3.96, "PBEsol": 3.48, "LDA": 3.43, "HSE06": 5.0}, "last_filled_and_first_empty_levels'_shifts_from_the_polar_phase_eV": {"HSE06": [-0.02, 0.04]}}}, "r²SCAN+rVV10_structure_of_the_polar_phase": {"cell_A": [[10.697, 0.0, 0.0], [0.0, 10.265, 0.0], [-0.002, 0.048, 10.026]], "fractional_positions": {"Er": "0.0118 0.0048 0.0013; 0.2321 0.5167 0.2564", "Hf": "0.0147 0.0084 0.4991; 0.9821 0.2457 0.2509; 0.9813 0.2436 0.7510; 0.0150 0.5083 0.0006; 0.0163 0.5070 0.5032; 0.9840 0.7429 0.2490; 0.9833 0.7400 0.7501; 0.2319 0.0095 0.2540; 0.2323 0.0034 0.7451; 0.2596 0.2305 0.9797; 0.2646 0.2410 0.5008; 0.2347 0.5074 0.7514; 0.2660 0.7438 0.9996; 0.2667 0.7449 0.5028; 0.5162 0.0079 0.0019; 0.5177 0.0050 0.5031; 0.5014 0.2360 0.2575; 0.4856 0.2426 0.7503; 0.5142 0.5089 0.9966; 0.5131 0.5113 0.4960; 0.4844 0.7453 0.2494; 0.4845 0.7421 0.7508; 0.7398 0.0066 0.2501; 0.7343 0.0073 0.7521; 0.7654 0.2444 0.0011; 0.7672 0.2430 0.5019; 0.7331 0.5114 0.2499; 0.7323 0.5077 0.7478; 0.7670 0.7394 0.9964; 0.7672 0.7433 0.5003", "O": "0.1475 0.1506 0.1263; 0.1116 0.1438 0.3734; 0.1369 0.1396 0.6206; 0.1195 0.1475 0.8661; 0.0675 0.4050 0.1747; 0.1750 0.4038 0.4390; 0.0657 0.4097 0.6843; 0.1864 0.4093 0.9361; 0.1288 0.6550 0.1209; 0.1108 0.6461 0.3784; 0.1397 0.6404 0.6249; 0.1124 0.6368 0.8719; 0.0706 0.9110 0.1950; 0.1863 0.9136 0.4347; 0.0666 0.9061 0.6771; 0.1874 0.9034 0.9196; 0.3908 0.1410 0.1200; 0.3669 0.1117 0.3712; 0.3904 0.1112 0.6216; 0.3644 0.1003 0.8700; 0.4181 0.3544 0.4036; 0.3165 0.3397 0.6778; 0.4260 0.3442 0.9262; 0.3893 0.6119 0.1230; 0.3689 0.6207 0.3800; 0.3874 0.6065 0.6269; 0.3625 0.6101 0.8742; 0.3214 0.8514 0.1730; 0.4332 0.8475 0.4265; 0.3212 0.8420 0.6765; 0.4369 0.8413 0.9284; 0.6411 0.1412 0.1279; 0.6180 0.1400 0.3799; 0.6395 0.1421 0.6279; 0.6093 0.1423 0.8780; 0.5556 0.4062 0.1721; 0.6741 0.4030 0.4217; 0.5652 0.4057 0.6711; 0.6778 0.4067 0.9237; 0.6362 0.6415 0.1233; 0.6129 0.6428 0.3728; 0.6359 0.6408 0.6217; 0.6139 0.6422 0.8721; 0.5676 0.9135 0.1807; 0.6837 0.9072 0.4275; 0.5681 0.9076 0.6784; 0.6817 0.9099 0.9303; 0.8829 0.1171 0.1305; 0.8631 0.1081 0.3781; 0.8886 0.1088 0.6253; 0.8564 0.1148 0.8719; 0.8134 0.3477 0.1774; 0.9282 0.3445 0.4276; 0.8172 0.3443 0.6758; 0.9326 0.3412 0.9292; 0.8844 0.6079 0.1235; 0.8608 0.6083 0.3733; 0.8865 0.6088 0.6237; 0.8608 0.6003 0.8728; 0.8202 0.8445 0.1728; 0.9318 0.8421 0.4287; 0.8160 0.8422 0.6775; 0.9280 0.8290 0.9228"}}, "run_times": ["one phase's search with PET-MAD, and its r²SCAN+rVV10 relaxations in our DFT code, 10 runs (95 atoms): 654 to 3,794 s each on 4 vCPUs (AMD EPYC).", "tighter r²SCAN+rVV10 relaxations of the phases in our DFT code, 5 runs (95 atoms): 89 to 138 s each on 8 vCPUs (AMD EPYC 9755, Intel Xeon).", "one phase's r²SCAN+rVV10 relaxations in our DFT code as a clamped film, with starts and steps from PET-MAD, 6 runs (95 atoms): 109 to 324 s each on 8 vCPUs (AMD EPYC, AMD EPYC 9755, Intel Xeon).", "r²SCAN+rVV10 single points in our DFT code, with a search for lower electronic states and Bader charges (95 atoms): 3,071 s on 8 vCPUs (AMD EPYC 9755).", "the phases, bands and saddle relaxed again in r²SCAN, in our DFT code, with steps from PET-MAD (95 atoms): 2,894 s on 8 vCPUs (AMD EPYC 9755).", "tighter r²SCAN relaxations of the phases in our DFT code (95 atoms): 337 s on 8 vCPUs (AMD EPYC 9755).", "r²SCAN single points in our DFT code, with a search for lower electronic states (95 atoms): 804 s on 8 vCPUs (AMD EPYC 9755).", "the phases, bands and saddle relaxed again in PBEsol, in our DFT code, with steps from PET-MAD (95 atoms): 2,261 s on 8 vCPUs (AMD EPYC 9755).", "tighter PBEsol relaxations of the phases in our DFT code (95 atoms): 193 s on 8 vCPUs (AMD EPYC 9755).", "PBEsol single points in our DFT code, with a search for lower electronic states (95 atoms): 587 s on 8 vCPUs (AMD EPYC 9755).", "the phases, bands and saddle relaxed again in LDA, in our DFT code, with steps from PET-MAD (95 atoms): 2,883 s on 8 vCPUs (AMD EPYC 9755).", "tighter LDA relaxations of the phases in our DFT code (95 atoms): 226 s on 8 vCPUs (AMD EPYC 9755).", "LDA single points in our DFT code, with a search for lower electronic states (95 atoms): 524 s on 8 vCPUs (AMD EPYC 9755).", "HSE06 single points in our DFT code, with a search for lower electronic states, 3 runs (95 atoms): 16 to 74 s each on one H100."]}